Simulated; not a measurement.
{"formula": "Mn3Co2", "space_group": "R-3m", "property": "Bader charges", "method": {"name": "r²SCAN, with Bader's analysis of the density", "program": "our DFT code", "known_error": "In our tests on over 100 crystals, our DFT code's and VASP's mean charges of an element differed by 0.01 e in the median, and by about 0.3 e at most, in perchlorates, where our DFT code's match a calculation with all the electrons."}, "notes": ["Sites are numbered by element in the order of the structure's list, and are given only where an element's atoms differ by 0.05 e or more.", "A Bader charge is not an oxidation state: in a salt it's usually smaller, and in an alloy it also counts how the atoms share the space.", "Our own script averages the atoms' charges, and gives any maximum of the density on a bond between two like atoms of a non-metal or metalloid to those atoms.", "Electrons between the atoms, as in an electride, count as an atom's unless the density has a maximum there.", "The remaining notes are on the crystal's structure and ground state.", "r²SCAN puts the magnetic metals Cr, Fe and Co too low in energy beside many of their compounds, so one that has been made can seem unstable, most of all where that element is among its competing phases.", "r²SCAN can give a metal moments that are too large, or that the real one lacks, and can choose the wrong order.", "r²SCAN's large moments on Mn made several metals' volumes over 5% too large in our tests."], "caution": "The crystal's structure or ground state is in some doubt; see the notes after the results.", "structure": {"cell": {"a": 4.126, "c": 12.547}, "sites": [["Mn", "3a", 0, 0, 0], ["Mn", "6c", 0, 0, 0.2037], ["Co", "6c", 0, 0, 0.4003]], "relaxed_in": "r²SCAN", "starting_structure": "a calculated one from the Alexandria database"}, "values": {"mean_charges_e": {"Mn": 0.29, "Co": -0.44}, "charges_of_unlike_sites_e": {"Mn1": 0.38, "Mn2": 0.25}, "mean_basin_volumes_Å3": {"Mn": 11.8, "Co": 13.1}}, "ground_state": {"method": "r²SCAN", "program": "our DFT code", "energy_above_hull_meV_per_atom": 85, "magnetic_order": "antiferromagnetic"}, "notes_on_the_results": {"notes": ["The remaining notes are on the crystal's structure and ground state.", "The crystal's relaxation began in space group C2/c with 10 atoms in the primitive cell, and ended within 0.03 Å of the higher symmetry of space group R-3m.", "Against the structure on which the magnetic orders were first compared, the lowest one's relaxation strains the crystal by up to 2.5% and shifts atoms by up to 0.15 Å."]}, "run_times": {"this_property": ["Our DFT code, r²SCAN single point with Bader charges (20 atoms, 360 k-points, spin-polarised): 89 s on 16 vCPUs (AMD EPYC)."]}}